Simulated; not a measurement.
{"formula": "Y5Pd4Ga", "space_group": "P4/mmm", "property": "orbital make-up of the electronic states", "method": {"name": "r²SCAN, with Löwdin's projections of the states", "program": "our DFT code", "known_error": "In our tests on 61 crystals, our DFT code and VASP agreed within 0.05 eV on a centre and 1 point on a share nine times in ten, but another choice of orbitals often changes a share by 10 to 60% of itself, and typically moves a centre by 0.1 eV, or by 0.3 for an early metal's d and 0.7 for a metal's p."}, "notes": ["Our DFT code projects the states on free atoms' orbitals, made orthogonal by Löwdin's method, and our own script averages over energy, so counts and shares are approximate.", "A shell's centre is the mean energy of the middle 80% of its filled states, over all its element's atoms, and its marks are the means around their 10% and 90% points. Its count includes its share of the bonds, so a formally empty shell has one too.", "Energies are from the Fermi level, and states are counted down to −12 eV, or −17 for Y 4d, Ga 4s and Ga 4p. A shell may have gaps between its marks, so its centre is a mean and needn't be a level. Weight in a distant band can pull a mark far out, and the centre too.", "Densities of states are of both spins, and are converged to about 5%, except beside narrow peaks and in dips. Those at the Fermi level are averaged over about 0.1 eV, so beside a steep edge they take in its tail.", "The rest of the states lies in shells that aren't named, such as most elements' outer s, or in no orbital, as between the atoms. Most metals' empty p shells aren't projected on, so their neighbours' counts and shares take in part of that weight.", "The d shell of Y is wide enough to take in part of the neighbours' states, so its weight in the filled states and at the Fermi level can be too high."], "values": {"filled_shells": {"Y 4d": {"electrons_per_atom": 2.0, "centre_eV": -2.36, "lower_mark_eV": -4.4, "upper_mark_eV": -0.3}, "Pd 4d": {"electrons_per_atom": 9.3, "centre_eV": -3.39, "lower_mark_eV": -4.1, "upper_mark_eV": -2.4}, "Ga 4s": {"electrons_per_atom": 1.2, "centre_eV": -6.34, "lower_mark_eV": -7.7, "upper_mark_eV": -3.4}, "Ga 4p": {"electrons_per_atom": 2.3, "centre_eV": -1.95, "lower_mark_eV": -4.8, "upper_mark_eV": -0.4}}, "states_at_the_fermi_level_per_eV_per_atom": 0.54, "mean_states_per_eV_per_atom_in_ranges_from_the_fermi_level": {"−1.5 to 0 eV": 0.49, "−0.3 to 0 eV": 0.52, "0 to 0.3 eV": 0.54, "0 to 1.5 eV": 0.84}, "shares_at_the_fermi_level_percent": {"Y 4d": 60, "Pd 4d": 13, "Ga 4p": 5, "the rest": 22}, "states_at_the_fermi_level_per_eV_per_atom_of_its_element": {"Y 4d": 0.65, "Pd 4d": 0.17, "Ga 4s": 0.024, "Ga 4p": 0.28}}, "structure": {"cell": {"a": 3.504, "c": 17.672}, "sites": [["Y", "1a", 0, 0, 0], ["Y", "2g", 0, 0, 0.1983], ["Y", "2g", 0, 0, 0.3956], ["Pd", "2h", 0.5, 0.5, 0.0989], ["Pd", "2h", 0.5, 0.5, 0.298], ["Ga", "1d", 0.5, 0.5, 0.5]], "relaxed_in": "r²SCAN", "starting_structure": "a calculated one from the Alexandria database"}, "ground_state": {"method": "r²SCAN", "program": "our DFT code", "energy_above_hull_meV_per_atom": 46, "magnetic_order": "none"}, "notes_on_the_results": {"notes": ["Within 1.5 eV of the Fermi level the density of states, per eV and atom and averaged over about 0.1 eV, is highest (1.29) at +1.20 eV. Within 1.5 eV of the Fermi level it is lowest (0.37) at −1.15 eV."]}, "run_times": {"this_property": ["Our DFT code, r²SCAN single point with density of states (10 atoms, 300 k-points, 1,444-point k-mesh for the density of states): 22 s on 16 vCPUs (AMD EPYC)."]}}